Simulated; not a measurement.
{"formula": "Fe3Si", "space_group": "Pm-3m", "property": "optical response and colour of a metal", "method": {"name": "r²SCAN", "program": "dft", "known_error": "In our tests on 21 metals, its reflectance near 633 nm missed the measured one by 4 percentage points in the median, but by 19 to 28 in copper, TiN and AuAl₂, and in an earlier test by 38 in VN."}, "notes": ["The spectrum is that of independent particles, without local fields or spin–orbit coupling. The free electrons' damping isn't calculated, but taken as 0.1 eV. The transitions between bands are smeared by 0.1 eV, and their lifetimes, which would smooth peaks and dips, are left out.", "A reflectance is a flat surface's at normal incidence, and the colour is that of its mirror reflection in daylight. They and ε are means over polarisations. The film is free-standing and has that mean ε, and the sunlight is AM1.5G. The sphere is far smaller than the wavelength, and a value for a range is a mean over photon energy.", "These are the figures of the magnetic order that is given, and can change much with that order. The plasma energy and colour can be far off if the moments are false.", "The lowest plasmon is taken as the first energy at which ε₁ rises through zero with an ε₂ under 2, or under 5 if that zero is sharp. The strongest peak of energy loss can lie far higher. Over 8 eV ε₁ often grazes zero, so the plasmon can be many eV wide, and another zero could have counted. Its energy hasn't been tested against measurement.", "The remaining notes are on the crystal's structure and ground state.", "r²SCAN puts the magnetic metals Cr, Fe and Co too low in energy beside many of their compounds, so one that has been made can seem unstable, most of all where that element is among its competing phases.", "r²SCAN can give a metal moments that are too large, or that the real one lacks, and can choose the wrong order."], "structure": {"cell": {"a": 3.597}, "sites": [["Fe", "3c", 0, 0.5, 0.5], ["Si", "1a", 0, 0, 0]], "relaxed_in": "r²SCAN", "starting_structure": "a calculated one from the Open Quantum Materials Database"}, "values": {"unscreened_plasma_energy_of_free_electrons_eV": 5.49, "lowest_plasmon_eV": 20.14, "interband_onset_eV": null, "reflectance_percent": {"450 nm": 52, "550 nm": 65, "633 nm": 64, "650 nm": 63}, "permittivity_at_633_nm": {"ε1": -5.8, "ε2": 32}, "interband_ε2": {"0.5 eV": 40, "0.75 eV": 30, "1 eV": 22, "1.25 eV": 23, "1.5 eV": 25, "2 eV": 30, "3 eV": 11, "5 eV": 8.6}, "plasmonic_quality_−ε1/ε2_at_633_nm": 0.18, "colour_CIELAB": {"L*": 84, "a*": -3, "b*": 10, "C*": 11}, "sunlight_absorbed_by_an_opaque_piece_percent": 39, "daylight_through_a_10_nm_film_percent": 20, "absorption_of_a_small_sphere_in_water_um2_per_um3": {"400 to 700 nm": 17, "700 to 1350 nm": 5.3}, "mean_interband_ε2_from_800_to_2500_nm": 27}, "ground_state": {"method": "r²SCAN", "program": "dft", "energy_above_hull_meV_per_atom": 14, "magnetic_order": "ferromagnetic"}, "notes_on_the_results": {"notes": ["The mean ε₁ first rises through zero at 1.31 eV, but with an ε₂ of 25 that is too damped to count as a plasmon. The lowest zero that is sharp, or has little loss, is the plasmon at 20.14 eV.", "Up to 8 eV, the mean ε₂ of the transitions between bands has local peaks of 33 at 1.9 eV, 9.9 at 4.8 eV and 8.4 at 6.5 eV. It is already over 1 at 0.3 eV, the lowest energy that is looked at, so no onset is given. A clear window, in which it stays under 1 just above the plasmon, is looked for only where the plasmon lies under 5 eV.", "Between 0.5 and 5 eV, a small sphere of it in water absorbs with its most prominent peak at 4.00 eV, where its cross-section for each volume is 49 μm² per μm³ and ε is −0.55 + 7.7i. The sphere's plasmon needs ε₁ near −3.5 and a small ε₂.", "The remaining notes are on the crystal's structure and ground state.", "The crystal lies 14 meV per atom above another structure of this formula, one from our own calculations in space group Pm-3n."]}, "run_times": {"this_property": ["r²SCAN single point with independent-particle optics (4 atoms, 4,394 k-points, 31 empty bands, spin-polarised): 3.6 min on 4 vCPUs (AMD EPYC)."]}}